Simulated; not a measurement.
{"what": "The least recoil energy that knocks SiH₂ off a surface, as in sputtering and in the ion step of plasma atomic layer etching", "surface": "Si(110), with one H on each top Si atom, then modified (added H: 2 in the cell, or 1.6 per nm²)", "kick": "It's given to the group SiH₂, led by its Si, along the outward normal. All its atoms get the same velocity, whereas a real collision usually hits one. Of a recoil of the Si alone, only 93% would be the motion of the group as a whole, so its threshold could be quite different.", "series": "Other records change the material, its ending, the modifier, its coverage, the kicked atoms or the angle.", "method": "Born–Oppenheimer molecular dynamics in plane-wave PAW DFT, with r²SCAN in VASP, a cutoff of 400 eV and no dipole correction. It has a shifted 2×2 mesh, Gaussian smearing of 0.08 eV, whose free energy it follows, and the PAW files H and Si.", "search": "The kicked atoms are given one common velocity, and the rest start still, at 0 K. Velocity Verlet moves them on VASP's forces, with no thermostat and a time step that keeps each move under about 0.1 Å. As bonds stretch, the electrons are solved again from spin-polarised starts, and a lower state is taken. A trial near the threshold then goes back to about where that state became the lower. The energy that it still gains is added to the outward motion of the kicked atoms and their ligands. A trial ends once the leading atom has turned back, or has come clear, with whatever it carries, by 2.5 Å more than the covalent radii's sum and at least 4 Å, or by 0.8 Å less once it's over the whole slab and pulled by under 0.2 eV/Å. One that does neither in 1.6 ps or 700 steps, or that nears the slab's next image, counts as not leaving. One that is clear counts as leaving if it has energy to spare. That is its kinetic energy along the normal, less the binding that remains and the numerical drift of the total energy, of which a hot molecule, or one with atoms that weren't kicked, is charged only its rise's share. The binding comes from the slab and the fragment calculated apart, each neutral and as it stands. Kicks are tried until one that takes it off and one that doesn't lie within 6%. That assumes that a stronger kick never does less, which can fail where the atom runs into others or can take them with it. Where that seemed likely, a weaker kick was tried too.", "limits": "This is one site and one direction, and counts only the first flight. What leaves is taken to be neutral, and the electrons stay in their lowest state that was found. Their total spin is free to change, which a real flight may be too quick for, and would then cost more. There are no vibrations, which would spread the threshold, and no spin–orbit coupling, which would lower it for a heavy open-shell atom. It isn't the ion energy at which sputtering begins, since an ion passes on only part of its energy, and that has to be turned outwards.", "check_against_measurements": "Three thresholds in r²SCAN were checked against electron-beam damage. A threshold's largest part is the energy to free an atom, which was checked by 24 elements' cohesive energies, without zero-point or spin–orbit terms. In r²SCAN those are a mean of 0.36 eV (6%) off, and the differences between elements 0.51 eV (25%), of which 94% have the right sign. The three thresholds meet the marks that were set beforehand, but those differences miss theirs, of 20%, so a comparison between elemental solids is rough. Si's own cohesive energy is 4.67 eV, 0.2% over its sublimation enthalpy at 298 K (CODATA, 1989). Its bonds to other elements weren't checked.", "slab": "H₂₆Si₆₀, over 125 Å². The slab was cut from the bulk crystal, with 5 atomic layers and an H-capped back. The lowest layer and its H are held. The modified layer is the lowest, in r²SCAN+rVV10 in our DFT code, of those that learned potentials proposed after 4,305 trial structures. A plasma leaves a layer that is less ordered, and often thicker. Its lattice is r²SCAN+rVV10's, from our DFT code. Its free atoms were relaxed in r²SCAN in VASP, to a largest force of 0.02 eV/Å.", "threshold_in_r²SCAN": {"eV": 6.66, "between_eV": [6.482, 6.839], "found": "as the middle of those two kicks, to within 2.7%", "the_Si_leaves_just_above_it_as": "SiH₂", "ratio_to_the_frozen_removal_energy": 1.26}, "the_kicked_atoms": {"about": "In r²SCAN, before the kick. Bonds are judged by distance, up to 1.25 times the covalent radii's sum, but none is counted between a compound's cations, and only one for an H on a non-metal. Bader's charges scatter by about 0.1 e between like atoms, and divide a bond between the host's own atoms unreliably.", "kicked_mass_Da": 30.1, "depth_of_the_Si_under_the_highest_atom_Å": 1.3, "bonds_to_the_rest_Å": {"Si–Si": [2.37, 2.37]}, "bonds_within_the_group_Å": {"Si–H": [1.49, 1.49]}, "Bader_charges_e": {"the_kicked_Si": 1.33, "the_whole_group": 0.09, "mean_of_the_atoms_that_hold_it": {"Si": 0.55}}, "the_slab's_gap_on_these_k_points_eV": 2.14}, "frozen_removal_energy": {"about": "The energy to take the kicked atoms far away with every atom frozen, theirs and the slab's, as single points on the r²SCAN structure. The slab and the free atoms are each neutral, and each the lowest that a few starting spins led to. The other methods start from r²SCAN's electronic states, and only rVV10 has long-range dispersion. Nothing relaxes, so it's more than a desorption energy.", "eV": {"r²SCAN": 5.29, "r²SCAN+rVV10": 5.45, "PBEsol": 5.28, "RPBE": 4.66, "HSE06": 5.26}, "the_methods": "agree that it costs energy", "spread_eV": 0.79, "spread_%_of_r²SCAN's": 14.9, "moments_in_r²SCAN_μB": {"free SiH₂": 0, "the slab that is left": 0.0}}, "trials_in_r²SCAN": [{"kick_eV": 6.482, "outcome": "the Si turned back", "after_fs": 105, "steps_calculated": 56, "highest_rise_of_the_group's_centre_Å": 2.38, "gained_by_changes_of_spin_state_eV": 0.14, "drift_of_the_total_energy_%_of_the_kick": 0.3}, {"kick_eV": 6.839, "outcome": "SiH₂ leaves", "after_fs": 81, "steps_calculated": 61, "highest_rise_of_the_group's_centre_Å": 2.79, "kinetic_energy_along_the_normal_eV": 0.46, "binding_that_remains_eV": 0.16, "spare_eV": 0.28, "gained_by_changes_of_spin_state_eV": 0.03, "drift_of_the_total_energy_%_of_the_kick": 0.4}, {"kick_eV": 7.703, "outcome": "SiH₂ leaves", "after_fs": 60, "steps_calculated": 58, "highest_rise_of_the_group's_centre_Å": 2.77, "kinetic_energy_along_the_normal_eV": 1.47, "binding_that_remains_eV": 0.12, "spare_eV": 1.33, "gained_by_changes_of_spin_state_eV": 0.03, "drift_of_the_total_energy_%_of_the_kick": 0.3}], "the_slowest_flight_that_left": {"about": "In r²SCAN, after the kick of 6.839 eV. The rise, the kinetic energy and the pull are along the normal, for the centre of mass of the kicked atoms with any ligands that hung on them, less any that have broken away. Their moment is that within the PAW spheres, which hold only part of it.", "columns": ["fs", "rise_Å", "kinetic_energy_eV", "the_cell's_potential_energy_eV", "pull_back_eV_per_Å", "moment_μB"], "rows": [[8.22, 0.53, 6.02, 0.8, 2.79, 0.0], [17.37, 1.06, 4.27, 2.35, 3.63, 0.0], [28.11, 1.55, 2.49, 3.9, 3.45, 0.0], [42.12, 2.01, 1.12, 5.03, 2.1, 0.0], [65.56, 2.52, 0.54, 5.8, 0.4, 0.0]], "hardest_pull_eV_per_Å": 3.65, "at_a_rise_of_Å": 1.14, "as_SiH₂_comes_clear": {"angle_from_the_normal_deg": 22, "kinetic_energy_of_its_sideways_motion_eV": 0.08, "kinetic_energy_of_its_rotation_and_vibration_eV": 0.04, "kinetic_energy_of_the_slab_eV": 0.49, "largest_move_of_an_atom_of_the_slab_Å": 0.6}}, "tests_of_the_method": {"The frozen removal energy in r²SCAN on a Γ-centred 3×3 mesh": {"eV": 5.29, "difference_eV": 0.0, "difference_%": 0.0}}, "structure": {"about": "In Å, with atoms counted from 0.", "cell": [[11.531, 0.0, 0.0], [0.0, 10.872, 0.0], [0.0, 0.0, 25.4]], "symbols": ["Si", "Si", "Si", "Si", "Si", "Si", "Si", "Si", "Si", "Si", "Si", "Si", "H", "H", "H", "H", "H", "H", "H", "H", "H", "H", "H", "H", "Si", "Si", "Si", "Si", "Si", "Si", "Si", "Si", "Si", "Si", "Si", "Si", "Si", "Si", "Si", "Si", "Si", "Si", "Si", "Si", "Si", "Si", "Si", "Si", "Si", "Si", "Si", "Si", "Si", "Si", "Si", "Si", "Si", "Si", "Si", "Si", "Si", "Si", "Si", "Si", "Si", "Si", "Si", "Si", "Si", "Si", "Si", "Si", "H", "H", "H", "H", "H", "H", "H", "H", "H", "H", "H", "H", "H", "H"], "positions": [[9.609, 4.077, 3.214], [9.609, 9.513, 3.214], [1.922, 4.077, 3.214], [1.922, 9.513, 3.214], [5.766, 4.077, 3.214], [5.766, 9.513, 3.214], [7.687, 0.0, 3.214], [7.687, 5.436, 3.214], [0.0, 0.0, 3.214], [0.0, 5.436, 3.214], [3.844, 0.0, 3.214], [3.844, 5.436, 3.214], [9.609, 3.203, 2.0], [9.609, 8.639, 2.0], [1.922, 3.203, 2.0], [1.922, 8.639, 2.0], [5.766, 3.203, 2.0], [5.766, 8.639, 2.0], [7.687, 0.874, 2.0], [7.687, 6.31, 2.0], [0.0, 0.874, 2.0], [0.0, 6.31, 2.0], [3.844, 0.874, 2.0], [3.844, 6.31, 2.0], [0.001, 6.796, 5.129], [0.001, 1.357, 5.129], [3.84, 6.794, 5.126], [3.842, 1.36, 5.133], [7.692, 6.794, 5.126], [7.69, 1.36, 5.133], [9.613, 2.718, 5.129], [9.61, 8.156, 5.13], [1.919, 2.718, 5.13], [1.922, 8.156, 5.13], [5.766, 2.715, 5.125], [5.766, 8.147, 5.113], [1.925, 9.518, 7.049], [1.914, 4.073, 7.052], [5.767, 9.516, 7.014], [5.767, 4.076, 7.039], [9.608, 9.518, 7.049], [9.619, 4.073, 7.052], [0.001, 5.449, 7.056], [0.001, 0.004, 7.054], [3.839, 5.424, 7.037], [3.846, 0.001, 7.056], [7.695, 5.424, 7.037], [7.687, 0.001, 7.056], [3.858, 1.357, 8.982], [3.836, 6.776, 8.955], [7.677, 1.357, 8.982], [7.698, 6.776, 8.955], [0.002, 1.353, 8.982], [0.002, 6.83, 8.969], [1.942, 8.168, 8.972], [1.927, 2.714, 8.975], [5.767, 8.101, 8.875], [5.767, 2.726, 8.961], [9.592, 8.168, 8.972], [9.608, 2.714, 8.975], [5.767, 4.082, 10.877], [5.768, 10.407, 12.069], [9.621, 4.103, 10.876], [9.573, 9.523, 10.893], [1.913, 4.103, 10.876], [1.962, 9.523, 10.893], [3.744, 11.066, 11.03], [3.847, 5.427, 10.878], [7.791, 11.066, 11.03], [7.687, 5.427, 10.878], [0.002, 10.832, 10.881], [0.002, 5.456, 10.865], [5.767, 3.195, 12.08], [9.654, 3.262, 12.107], [9.587, 8.639, 12.097], [1.881, 3.262, 12.107], [1.948, 8.64, 12.097], [3.857, 6.316, 12.079], [8.309, 1.24, 11.965], [0.002, 0.833, 12.094], [5.768, 8.955, 12.384], [7.678, 6.316, 12.079], [0.002, 6.316, 12.086], [5.768, 11.13, 13.374], [5.767, 8.987, 10.074], [3.226, 12.111, 11.965]], "held_atoms": [0, 1, 2, 3, 4, 5, 6, 7, 8, 9, 10, 11, 12, 13, 14, 15, 16, 17, 18, 19, 20, 21, 22, 23], "kicked_atoms": [61, 80, 83], "direction_of_the_kick": [0, 0, 1], "moves_of_over_0.2_Å_by_the_end_of_the_trial_at_6.839_eV": {"Si 48": [0.04, -0.12, 0.34], "Si 50": [-0.04, -0.12, 0.34], "Si 61": [0.0, 0.39, 2.78], "Si 66": [0.04, -0.06, 0.43], "Si 68": [-0.04, -0.05, 0.43], "H 78": [-0.22, -0.1, 0.55], "H 80": [0.0, 1.17, 3.83], "H 83": [0.0, 1.1, 1.98], "H 85": [0.22, -0.1, 0.55]}}, "run_times": ["r²SCAN relaxation in VASP (86 atoms): 224 s on 32 vCPUs (AMD EPYC).", "single point in VASP (r²SCAN), 6 runs (83 to 86 atoms): 67 to 714 s each on 32 vCPUs (AMD EPYC, Intel Xeon).", "single points of a free atom or molecule in VASP, in several spin states (r²SCAN), 3 runs (3 atoms): 36 to 46 s each on 16 vCPUs (AMD EPYC).", "a leg of a r²SCAN trajectory in VASP, 3 runs (86 atoms): 3,022 to 3,696 s each on 32 vCPUs (AMD EPYC, Intel Xeon).", "single points in VASP (r²SCAN, r²SCAN+rVV10, PBEsol, RPBE), 2 runs (83 to 86 atoms): 146 to 568 s each on 32 vCPUs (AMD EPYC).", "single points of a free atom or molecule in VASP, in several spin states (r²SCAN, r²SCAN+rVV10, PBEsol, RPBE) (3 atoms): 77 s on 16 vCPUs (Intel Xeon).", "r²SCAN single point in VASP, with Bader's charges by critic2 (86 atoms): 106 s on 32 vCPUs (AMD EPYC).", "single points in VASP (r²SCAN, HSE06), 2 runs (83 to 86 atoms): 988 to 1,712 s each on 32 vCPUs (AMD EPYC, Intel Xeon).", "single points of a free atom or molecule in VASP, in several spin states (r²SCAN, HSE06) (3 atoms): 81 s on 16 vCPUs (Intel Xeon)."]}